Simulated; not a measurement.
{"formula": "MgW2O6", "space_group": "Pmn2_1", "property": "orbital make-up of the electronic states", "method": {"name": "r²SCAN+U (U = 3 eV on W), with Löwdin's projections of the states", "program": "our DFT code", "known_error": "In our tests on eleven compounds of Cr to Ni, VASP's U, which acts on other orbitals than our DFT code's, gave the d states 1 to 9 points more of the valence edge, in one made the lowest empty state another band's, and moved the d states' centre up by up to 0.4 eV and the anion's p down by up to 0.6 in the five where those were compared, while another choice of orbitals often changes a share by 10 to 60% of itself."}, "notes": ["Our DFT code projects the states on free atoms' orbitals, made orthogonal by Löwdin's method, and our own script averages over energy, so counts and shares are approximate.", "A shell's centre is the mean energy of the middle 80% of its filled states, over all its element's atoms, and its marks are the means around their 10% and 90% points. Its count includes its share of the bonds, so a formally empty shell has one too.", "What a shell has below the lowest energy that is counted, as in the 2s bands of N, O and F, is left out, so its count can be short.", "Energies are from the valence-band top, and states are counted down to −12 eV. A shell may have gaps between its marks, so its centre is a mean and needn't be a level. Weight in a distant band can pull a mark far out, and the centre too.", "The U lowers the filled states of the shell that it acts on and raises the empty ones, so these figures depend on its size.", "The shares of the highest filled and the lowest empty state are means over any states that are degenerate with them. Those within 0.3 eV can differ, since a flatter band nearby can outweigh that state.", "The rest of the states lies in shells that aren't named, such as most elements' outer s, or in no orbital, as between the atoms. Most metals' empty p shells aren't projected on, so their neighbours' counts and shares take in part of that weight.", "These states are calculated without spin–orbit coupling, which would split W 5d.", "The remaining notes are on the crystal's structure and ground state.", "The gap in r²SCAN+U may be too narrow, but a U on Mo or W can also open a gap in a crystal that is really a metal.", "The magnetic orders were compared without spin–orbit coupling, which is strong on W, and can change which is lowest.", "r²SCAN+U can choose the wrong magnetic order, or give one to a crystal that really has none.", "A U can give moments to a compound with one d electron that really has none, as it does the metal SrVO₃, and VO₂, whose ions really pair."], "caution": "The crystal's structure or ground state is in some doubt; see the notes after the results.", "values": {"filled_shells": {"W 5d": {"electrons_per_atom": 3.2, "centre_eV": -5.51, "lower_mark_eV": -8.0, "upper_mark_eV": -0.5}, "O 2p": {"electrons_per_atom": 5.0, "centre_eV": -4.93, "lower_mark_eV": -7.7, "upper_mark_eV": -2.9}}, "shares_within_0.3_eV_of_the_valence_band_top_percent": {"W 5d": 57, "O 2p": 39, "the rest": 4}, "shares_within_0.3_eV_of_the_conduction_band_bottom_percent": {"W 5d": 78, "O 2p": 17, "the rest": 4}, "shares_of_the_highest_filled_state_percent": {"W 5d": 55, "O 2p": 41, "the rest": 4}, "shares_of_the_lowest_empty_state_percent": {"W 5d": 84, "O 2p": 13, "the rest": 4}}, "structure": {"cell": {"a": 7.517, "b": 5.439, "c": 5.093}, "sites": [["Mg", "2a", 0, 0.1779, 0], ["W", "4b", 0.2463, 0.7412, 0.0185], ["O", "2a", 0, 0.2707, 0.387], ["O", "2a", 0, 0.7946, 0.1304], ["O", "4b", 0.1824, 0.4463, 0.8584], ["O", "4b", 0.1914, 0.9839, 0.7499]], "relaxed_in": "r²SCAN+U (U = 3 eV on W)", "starting_structure": "a calculated one from the Alexandria database"}, "ground_state": {"method": "r²SCAN+U", "program": "our DFT code", "energy_above_hull_meV_per_atom": 133, "magnetic_order": "antiferromagnetic"}, "notes_on_the_results": {"notes": ["The remaining notes are on the crystal's structure and ground state.", "One compound that might be among its lowest competing phases, W₈O₂₁ (from the Materials Project, space group Pbam, with 116 atoms in its primitive cell), went uncalculated, so the energy above the hull may be too low.", "Against the structure on which the magnetic orders were first compared, the lowest one's relaxation strains the crystal by up to 1.4% and shifts atoms by up to 0.07 Å.", "The electrons with a U may settle in several states, and this is the lowest that a search found in this cell."]}, "run_times": {"this_property": ["Our DFT code, r²SCAN+U single point with density of states (18 atoms, 144 k-points, 880-point k-mesh for the density of states, spin-polarised): 2.1 min on 16 vCPUs (AMD EPYC)."]}}